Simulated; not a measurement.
{"formula": "NaErS2", "space_group": "R-3m", "property": "point defect", "of": {"defect": "Er vacancy"}, "method": {"name": "r²SCAN supercell at one k-point, searched from several starting structures in PBEsol, corrected for its size, and set against HSE06's band edges", "program": "VASP 6.6.1, with our DFT code for the band edges and the permittivity, and pydefect 0.10.1 for the correction", "known_error": "This sort of defect wasn't checked systematically, but donors' levels deeper than 0.1 eV were 0.4 eV from measured ones on average, and anion vacancies' 0.6 eV, and localised holes were up to 0.8 eV too deep; formation energies were 0.5 eV off for Schottky and Frenkel pairs, nearly all in halides, and a like calculation of neutral oxygen vacancies was 0.8 eV off."}, "notes": ["Charges from +3 to −3 were calculated, in a supercell of 48 atoms whose images lie 10.5 Å apart. There, at one mean-value k-point, away from Γ, VASP relaxed 32 defect structures with PBEsol, and then, with r²SCAN, the best at each charge that the defect held. A relaxation stops, often at its first step in the second functional, once it is predicted to gain under 4 meV more in the first or 8 meV in the second, and that gain is counted. One that runs out of steps may have up to 50 meV left. The size correction (after Kumagai and Oba) uses a static permittivity of 8.4 to 14.3 by axis.", "Aligned by the mean electrostatic potential, HSE06's valence-band top lies 0.37 eV below r²SCAN's, and its conduction-band bottom 0.16 eV above r²SCAN's, whose gap is 2.72 eV with the supercell's settings. The 4f electrons of Er are held in the core, so any band edge, level or trapping that they would bring is left out. Unless it is said below, a deep level stays put while those edges move, so its depth changes by that edge's shift.", "At a charge of −1 or above, the vacancy's holes can bond the anions around it in many ways. So further starting structures brought those anions together, or moved one towards the empty site. The most promising new structures, if any, were also relaxed in r²SCAN, and count where it finds them clearly lower. A still lower one isn't ruled out.", "The remaining notes are on the crystal's structure and ground state.", "Er is calculated as trivalent, with its 4f electrons held in the core, so their moment and levels are left out. Its PAW file is pslibrary's, regenerated with an added f projector that was set by agreement with VASP.", "The gap in r²SCAN is usually too narrow, but the 4f levels that are left out, above all Pr's and Tb's, can really lie inside a wide gap, and make the real one narrower still."], "caution": "Some of these results are doubtful; see the notes after them.", "structure": {"cell": {"a": 3.931, "c": 19.821}, "sites": [["Na", "3a", 0, 0, 0], ["Er", "3b", 0, 0, 0.5], ["S", "6c", 0, 0, 0.2421]], "relaxed_in": "r²SCAN", "starting_structure": "a measured one from the Crystallography Open Database"}, "values": {"host_band_gap_eV": 3.25, "stable_charges": [3, 1, -2, -3], "further_charges_may_be_stable": true, "transition_levels": [{"charges": "+3/+1", "above_valence_band_eV": 0.37, "below_conduction_band_eV": 2.88}, {"charges": "+1/-2", "above_valence_band_eV": 1.13, "below_conduction_band_eV": 2.13}, {"charges": "-2/-3", "above_valence_band_eV": 1.44, "below_conduction_band_eV": 1.81, "kind": "hole localised at the defect"}], "formation_energy_with_fermi_level_at_valence_band_top_eV": {"+3": 1.24, "+2": 1.72, "+1": 1.99, "0": 3.42, "-1": 4.27, "-2": 5.37, "-3": 6.81}, "formation_energy_with_fermi_level_in_mid_gap_eV": 1.93, "growth_for_these_energies": {"favours_the_defect": "most", "chemical_potentials_from_elements_at_0_K_eV": {"Er": -6.49}, "in_equilibrium_with": ["solid NaS₂ from the Materials Project"]}, "opposite_growth": {"chemical_potentials_from_elements_at_0_K_eV": {"Er": -0.35}, "in_equilibrium_with": ["elemental Na", "solid NaEr₅S₆ from Alexandria"], "adds_to_formation_energy_eV": 6.14}, "unpaired_electrons_outside_4f_shells": {"+3": 0, "+1": 0, "-2": 1, "-3": 0}, "capture_of_a_carrier": {"charge_before": -2, "captures": "electron", "zero_phonon_line_eV": 1.81, "relaxation_energy_eV": 0.61, "mean_phonon_energy_meV": 24, "huang_rhys_factor": 25.2, "classical_barrier_to_nonradiative_capture_eV": 0.59, "emission_peak_if_radiative_eV": 1.2, "emission_width_at_300_K_eV": 0.43}}, "ground_state": {"method": "r²SCAN", "program": "our DFT code", "energy_above_hull_meV_per_atom": 0, "magnetic_order_without_4f_moments": "none"}, "notes_on_the_results": {"notes": ["The level (+3/+1) takes more than one electron at once (negative U), and there the charge +2 lies 0.11 eV higher. The level (+1/−2) takes more than one electron at once (negative U), and there the charge 0 lies 0.31 eV higher and −1 lies 0.03 eV higher. At the level (−2/−3) the hole is localised on a single S (one with 2 Er and 3 Na neighbours). Its energy is taken from the orbital that it empties, in the distorted cell with that orbital filled, since r²SCAN would spread it out, and moves with the valence-band top from r²SCAN to HSE06.", "At a charge of −3, its 6 nearest S (at first 2.72 Å away) move about 0.15 Å outwards. At a charge of +1, one S atom nearby moves 2.2 Å, into the empty site, and then has 2 S at 2.12 Å. At a charge of +3, one S atom nearby moves 3.0 Å, into the empty site, and then has 3 S at 2.09 to 2.19 Å. At a charge of −2 the defect has the localised hole. 67% of its orbital is on one S, with 13% in all on two more S nearby. The first S's 2 bonds to Er, of 2.63 Å, lengthen by 0.14 Å, and its 3 bonds to Na, of 2.74 to 2.84 Å, lengthen by between 0.11 and 0.21 Å.", "At a charge of −1 it or the atoms near it can rearrange, but the best such structure that was found misses being stable by 0.03 eV where it comes nearest: its 6 nearest S (at first 2.72 Å away) move by up to 0.3 Å outwards and 0.7 Å inwards, and two S have formed a bond of 2.12 Å.", "At a charge of −2 the defect can capture an electron from the conduction-band bottom, which frees 1.81 eV. The atoms then move, by 3.2 amu^½ Å in mass-weighted distance, and give 0.61 eV to phonons, so the emission peaks at 1.20 eV. Of that relaxation, 0.24 eV is the correction for the cell's size, mostly for the ions' polarisation beyond it. The motion and its forces are only those within the cell. By the forces that set off that motion, the phonons' mean energy is 24 meV, and so the Huang–Rhys factor is 25. That makes the band 0.29 eV wide at half its height in the cold, and 0.43 eV at 300 K. The two states' parabolas cross 0.59 eV up, which is the classical barrier to capture without light. Any error in HSE06's gap passes into these energies. Stiff modes rule the phonons' mean energy, so the Huang–Rhys factor is a lower bound. In our tests in GaN, this method's emission peaks were 0.15 to 0.9 eV too low.", "With the Fermi level at the conduction-band bottom, Na on Er's site and a distant vacancy of Na together cost 1.1 eV less, so there this vacancy may turn into such a pair.", "With the Fermi level less than 0.98 eV below the conduction-band bottom its energy is below zero, so it would form until it had pushed the Fermi level back.", "The size correction reaches 1.9 eV, so the energy at a charge of −3 is less sure. At a charge of +3 it has in effect become S on Er's site beside a vacancy of S. No barrier to that change was calculated, so a plain vacancy may persist, with other levels. Only the nearest neighbours are listed, so longer bonds may be left out. HSE06 often makes so wide a gap too narrow, by a few tenths of an eV or, in the widest, by over 2 eV, so levels may lie further from one edge or both than is given, and one just inside the true gap may be missed. The edges' error also passes into the formation energies of charged states, and of those with a shallow or localised carrier.", "The remaining notes are on the crystal's structure and ground state.", "Learned potentials relaxed some other structures of this formula and put them higher, and DFT didn't calculate them, so one may still be lower."]}, "run_times": {"this_property": ["Our DFT code, r²SCAN single point (4 atoms, 108 k-points): 6 s on 4 vCPUs (Intel Xeon).", "Our DFT code, HSE06 single point with band energies (4 atoms, 108 k-points, bands at 1 k-point): 15 s on 16 vCPUs (Intel Xeon).", "Our DFT code, r²SCAN single point with band energies (4 atoms, 256 k-points, bands at 4 k-points): 7 s on 4 vCPUs (Intel Xeon).", "Our DFT code, r²SCAN DFPT Γ-point phonons, permittivity and Born charges with their ground state (4 atoms, 108 k-points, 256-point k-mesh for the field's response in a reduced basis, 400-point k-mesh for the sum of the electric susceptibility): 86 s on 4 vCPUs (AMD EPYC).", "pydefect, finite-size charge corrections, 44 runs: 2 to 4 s each on 4 vCPUs, summing to 1.7 min.", "Its runs, timed or not, include those on the perfect crystal, and any on an element, but not those behind its hull of competing phases."]}}